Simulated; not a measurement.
{"formula": "NiTiVS4", "space_group": "Imma", "property": "magnetocrystalline anisotropy and orbital moments", "method": {"name": "r²SCAN with spin–orbit coupling, in the projected form, by second variation, summed by tetrahedra, without the spins' canting", "program": "dft", "known_error": "On 20 ferromagnetic metals in our tests, given their measured structures and orders, it had the measured easy direction for 16 and the anisotropy constant within a factor of two for 10, but another order can reverse its sign. r²SCAN has no unique form for spins that can tilt. On 60 random magnets with small cells, in the DFT code but with smearing, older PAW data and coarser k-meshes, the spin–orbit part in its multicollinear form, which we trust less, differed from the projected form's by a median of 21%, and had the other sign for 6."}, "notes": ["The anisotropy is for 0 K, and includes the dipolar energy. We haven't tested the orbital moments against measurements.", "An element's sites are numbered as they come in the structure.", "The remaining notes are on the crystal's structure and ground state.", "Without a U, r²SCAN can turn an insulating sulfide or selenide with moments into a metal, as r²SCAN did GaV₄S₈ in our tests, though most such metals had no gap in HSE06 either.", "r²SCAN can give a metal moments that are too large, or that the real one lacks, and can choose the wrong order."], "structure": {"cell": {"a": 6.95, "b": 7.103, "c": 9.694}, "sites": [["Ni", "4e", 0, 0.25, 0.632], ["Ti", "4a", 0, 0, 0], ["V", "4c", 0.25, 0.25, 0.25], ["S", "8h", 0, 0.0139, 0.2516], ["S", "8i", 0.2411, 0.25, -0.0006]], "relaxed_in": "r²SCAN", "starting_structure": "a calculated one from the Alexandria database"}, "values": {"anisotropy_constant_MJ_per_m3": 0.12, "anisotropy_energy_meV_per_magnetic_atom": 0.045, "easy_axis": "b", "hard_axis": "c", "direction_is_clear_of_the_k_point_error": true, "spin_magnetisation_T": 0.1, "orbital_moments_μB": {"spins along b": {"Ni": 0.069, "Ti": -0.005, "V": -0.028}, "spins along a": {"Ni": 0.079, "Ti": -0.007, "V": -0.024}}}, "ground_state": {"method": "r²SCAN", "program": "dft", "energy_above_hull_meV_per_atom": 11, "magnetic_order": "ferrimagnetic"}, "notes_on_the_results": {"notes": ["In the calculated order, spins are parallel out to 3.47 Å, and opposed in all of the Ni–V pairs at 4.09 Å and in all at 4.12 Å. The real crystal's pattern can be another.", "Spin–orbit coupling is added to the collinear state by second variation. In r²SCAN the spin moments within atomic spheres are Ni −0.91, Ti 0.26, V 1.64, S1 −0.07, S2 −0.07 μB. The magnetic atoms are taken to be those of Ni and V.", "The easiest direction is b. Spins along a cost 0.045 meV per magnetic atom more, and along c, the hardest, 0.173. The barrier between the first two is K = 0.121 MJ/m³, to within about 0.009 from the k-points and how they are summed.", "In meV per magnetic atom, the energy along a less that along b is made of +0.051 from spin–orbit coupling in second variation with smearing, +0.001 from removing the smearing and −0.007 from the dipolar fields between the atoms (without a sample's shape). Half the change in each element's spin–orbit energy is Ni +0.037, Ti −0.002, V +0.024, S −0.007. That splits what two elements cause together equally between them, and would add up to the first part if second order were exact.", "Orbital moments are means over a site's atoms, projected on orthogonalised (Löwdin) atomic orbitals, in second variation, and positive where parallel to the atom's spin.", "The anisotropy field 2|K|/M would be 3.13 T and the hardness 4.01, but no field, magnetic hardness or energy product is given as a value where μ₀M is under 0.2 T.", "The dipolar part is summed over the spin density of the run without spin–orbit coupling. It leaves out each atom's field on itself, taking an atom to be all the points that lie nearest to it.", "In its projected form, r²SCAN sees the spin density only along the direction that is being tested, so a tilt of the spins away from that direction has no exchange field. Symmetry lets the spins cant when they lie along some of these directions. The projected form leaves out the energy of that canting, which can exceed the whole anisotropy, and reverse its sign.", "The finest k-mesh has 1,728 points. The directions' energies are summed on it by tetrahedra, which have no smearing but converge more slowly with the k-mesh. The density, the spin and orbital moments and the elements' shares have a Gaussian smearing of 0.1 eV. The PAW data and the cutoff, of 528 eV, are the defaults of the DFT code."]}, "run_times": {"this_property": ["r²SCAN single point (14 atoms, 6×6×6 k-mesh, spin-polarised): 41 s on 4 vCPUs (Intel Xeon).", "NumPy and SciPy, dipolar sum over the spin density: 12 s on 4 vCPUs (Intel Xeon).", "r²SCAN single point with force-theorem magnetic anisotropy, continued from the converged state (14 atoms, 6×6×6 k-mesh, 12×12×12 k-mesh for the non-self-consistent bands, spin-polarised): 6.0 min on 4 vCPUs (Intel Xeon).", "Together these used 27 vCPU-minutes."]}}